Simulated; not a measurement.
{"formula": "Rb2AgU3S8", "space_group": "Cm", "property": "magnetic ground state among collinear orders", "method": {"name": "r²SCAN+rVV10", "program": "dft", "known_error": "On compounds of Ce, Yb and the actinides in our tests, it told rightly whether a magnet has a net moment or is an antiferromagnet in 29 of 41, and gave moments to 30 of 43 that have no magnetic order. Its competing phases and elements may have used any of our builds. Put on one zero, their energies agreed within 0.13 meV per atom in nine of ten, but about one magnetic run in fifty ended in another state."}, "notes": ["The moments are spins alone, and a site's is that within a sphere whose radius is about 0.4 of its atom's shortest bond.", "A label such as U2 counts that element's sites, in the structure's order.", "The values with spin–orbit coupling rest on a further run, with no atom moved and the spins started along c. All the others leave it out. A small change in an actinide's spin doesn't show that the coupling matters little.", "A partly filled 5f shell has several states in r²SCAN, and a calculation can end in one that is up to 0.1 eV per atom above the lowest, with another gap and another ranking of the magnetic orders. An order of the 5f electrons can distort a crystal far more here than it really does: in our tests it strained a cubic one by 3.5%.", "The moments on uranium are the spins alone, without the orbital moment, which opposes the spin and is usually as large or larger. The real moments on uranium, and their order, may be quite different, or they may vanish.", "r²SCAN puts the filled 5f levels of uranium too high and the empty ones too low, so the real gap may be much wider than r²SCAN's.", "With spin–orbit coupling a gap in r²SCAN+rVV10 is usually too narrow, so it needn't be nearer the real one than the gap without."], "caution": "Some of these results are doubtful; see the notes after them.", "structure": {"cell": {"a": 13.798, "b": 7.918, "c": 8.101, "beta": 106.01}, "sites": [["Rb", "2a", 0, 0, 0], ["Rb", "2a", 0.3393, 0, 0.009], ["Ag", "2a", 0.4478, 0, 0.5295], ["U", "2a", 0.9171, 0, 0.4904], ["U", "4b", 0.1691, 0.2523, 0.4979], ["S", "2a", 0.113, 0, 0.6843], ["S", "2a", 0.211, 0, 0.3131], ["S", "2a", 0.6368, 0, 0.6961], ["S", "2a", 0.7231, 0, 0.3079], ["S", "4b", 0.3642, 0.2596, 0.6774], ["S", "4b", 0.4753, 0.2594, 0.3119]], "relaxed_in": "r²SCAN+rVV10", "starting_structure": "a calculated one from the Alexandria database"}, "values": {"magnetic_order": "ferromagnetic", "kind_of_order_is_decided_in_this_method": false, "net_moment_μB_per_formula_unit": 5.0, "magnetisation_T": 0.14, "site_moments_μB": {"U2": 1.73, "U1": 1.56, "S1": -0.06, "S4": -0.07, "S6": -0.08, "S2": -0.09, "S5": -0.08, "S3": -0.09}, "with_spin_orbit": {"sizes_of_spin_moments_μB": {"U": {"from": 1.44, "to": 1.59}}, "net_spin_moment_μB_per_formula_unit": 4.68}, "without_it_on_the_same_k_points": {"sizes_of_spin_moments_μB": {"U": {"from": 1.56, "to": 1.73}}, "net_spin_moment_μB_per_formula_unit": 5.0}, "list_of_orders": [{"order": "spins opposed in none of the U2–U2 pairs at 3.92 Å, none of the U1–U2 pairs at 3.96 Å, none of the U2–U2 pairs at 4.00 Å, none of the U1–U2 pairs at 4.00 Å and all at 8.06 Å", "energy_meV_per_magnetic_atom": 0.0}, {"order": "parallel spins", "energy_meV_per_magnetic_atom": 0}, {"order": "spins opposed in all of the U2–U2 pairs at 3.92 Å, half of the U1–U2 pairs at 3.96 Å, none of the U2–U2 pairs at 4.00 Å, none of the U1–U2 pairs at 4.00 Å and half at 8.06 Å", "energy_meV_per_magnetic_atom": 17.8}]}, "ground_state": {"method": "r²SCAN+rVV10", "program": "dft", "energy_above_hull_meV_per_atom": 61}, "notes_on_the_results": {"notes": ["By their coarse meshes of k-points, the list's energies can be several meV off.", "The crystal's relaxation moved far from the starting structure.", "The crystal's relaxation began in space group R3m with 14 atoms in the primitive cell, and didn't keep that symmetry.", "The magnetic order is undecided, since the lowest states are too close to rank with confidence. One of them has opposed spins and no net moment, and the values are for another.", "This is the lowest state found from 23 collinear starts. The list's distances and energies, per U, are from rougher runs with fewer k-points, on one structure close to the final one. The list leaves out further states, from +22 up.", "The states in the list of orders may have different fillings of the f orbitals, and much of their differences in energy may not be a coupling of the spins.", "Parallel spins gain 93 meV per U by a distortion that changes the crystal's symmetry, to which an opposed order led. Much of that gain may come from another filling of the f orbitals, and not from the atoms' moves."]}}